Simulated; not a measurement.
{"formula": "ZnOs2O6", "space_group": "P4_2/mnm", "property": "relaxed structure and formation energy", "method": {"name": "r²SCAN", "program": "dft", "known_error": "On oxides and halides in our tests, it missed measured formation enthalpies by 0.07 eV per atom and volumes by 1% on average. Its competing phases and elements may have used any of our builds. Put on one zero, their energies agreed within 0.13 meV per atom in nine of ten, but about one magnetic run in fifty ended in another state."}, "notes": ["A learned potential took the relaxation's first steps, and DFT finished it. No distortion of lower symmetry was looked for, except any that an order of spins or orbitals brings, so the crystal may be unstable against one.", "The values with spin–orbit coupling rest on a further run, with no atom moved and the spins started along c. All the others leave it out.", "The hull is built from a list of measured and predicted phases of these elements, in the same method. Most of those were relaxed by a learned potential and then loosely by DFT, which in a few left the potential's cell as it was.", "In our tests the cohesive energies of 22 transition metals missed by 0.4 eV per atom on average, and a compound carries its elements' errors in proportion.", "A label such as O1 counts that element's sites, in the structure's order.", "The formation energy is relative to hcp Zn, hcp Os and O₂ molecules.", "Our list of phases has no other structure of this formula, so none was compared.", "Its two gaps alone don't show whether spin–orbit coupling has inverted the bands.", "The magnetic orders were compared without spin–orbit coupling, which is strong on Os, and can change which is lowest.", "r²SCAN can choose the wrong magnetic order, or give one to a crystal that really has none."], "caution": "Some of these results are doubtful; see the notes after them.", "structure": {"cell": {"a": 4.603, "c": 9.201}, "sites": [["Zn", "2a", 0, 0, 0], ["Os", "4e", 0, 0, 0.3297], ["O", "4f", 0.3177, 0.3177, 0], ["O", "8j", 0.2982, 0.2982, 0.3238]], "relaxed_in": "r²SCAN", "before_relaxation": {"source": "a guess, made by putting other elements into another crystal's structure, and relaxing or resizing it with learned potentials", "space_group": "P4_2/mnm", "cell": {"a": 4.567, "c": 9.242}, "sites": [["Zn", "2a", 0, 0, 0], ["Os", "4e", 0, 0, 0.3317], ["O", "4f", 0.314, 0.314, 0], ["O", "8j", 0.2952, 0.2952, 0.3229]]}}, "values": {"formation_energy_eV_per_atom": -1.236, "energy_above_hull_meV_per_atom": 0, "cohesive_energy_eV_per_atom": 5.1, "band_gap_eV": 0.23, "gap_is_direct": false, "least_direct_gap_eV": 0.35, "density_g_per_cm3": 9.23, "volume_Å3_per_atom": 10.83, "magnetic_order": "antiferromagnetic", "kind_of_order_is_decided_in_this_method": true, "net_moment_μB_per_formula_unit": 0.0, "formation_energy_with_spin_orbit_eV_per_atom": -1.24, "band_gap_with_spin_orbit_eV": 0.2, "dimensions_of_bonding": 3, "is_polar": false, "nearest_neighbours_Å": {"Os–O": 1.93, "Zn–O": 2.07}, "neighbours": {"Zn": "6 O (2 at 2.07 and 4 at 2.09 Å) [ZnO₆ octahedron, angles 78 to 102°]", "Os": "6 O (2 at 1.93, 2 at 1.94 and 2 at 1.97 Å) [OsO₆ octahedron, angles 74 to 100°]", "O1": "2 Os at 1.97 Å and 1 Zn at 2.07 Å", "O2": "2 Os at 1.93 and 1.94 Å and 1 Zn at 2.09 Å"}, "shortest_distances_of_other_pairs_Å": {"Zn–Os": 3.03, "Os–Os": 3.13}, "lowest_mixture_of_other_formulas": [{"formula": "Os2O5", "space_group": "C2/c", "share_of_atoms": 0.778, "formation_energy_eV_per_atom": -1.088, "structure_is_from": "OQMD"}, {"formula": "ZnO", "space_group": "P6_3mc", "share_of_atoms": 0.222, "formation_energy_eV_per_atom": -1.636, "structure_is_from": "the Materials Project"}], "energy_above_that_mixture_meV_per_atom": -27}, "notes_on_the_results": {"notes": ["Through its 6 O, Zn shares edges with 2 Os, and corners with 8 Os. Through its 6 O, Os shares edges with 1 Zn and 1 Os, and corners with 4 Zn and 4 Os (Os–O–Os 135°).", "The relaxed crystal is itself among the listed phases, one built by analogy with a form of ZnSb₂O₆.", "Against the structure on which the magnetic orders were first compared, the lowest one's relaxation strains the crystal by up to 1.2%.", "The band gap is indirect, from A to Γ. The least direct gap lies at a point near k = (0.37, 0.37, 0.5). Here k is in the reciprocal axes of the conventional cell.", "Without a U, the gap in r²SCAN of a compound with moments on an open d shell can be several times too narrow."]}, "run_times": {"relaxation_and_ground_state": ["The learned potential PET-MAD, first guess at the structure, which DFT may not use (18 atoms): 11 s on 4 vCPUs (AMD EPYC).", "r²SCAN single point, 12 runs (18 atoms): from 8 s (75 k-points, spin-polarised) to 33 s (486 k-points) on 4 vCPUs (Intel Xeon), summing to 3.7 min.", "r²SCAN single point, 8 runs (spin-polarised, light settings): from 12 s (18 atoms, 150 k-points) to 42 s (36 atoms, 72 k-points) on 16 vCPUs, summing to 3.4 min.", "r²SCAN relaxation, 6 runs (18 atoms, 192 k-points): from 13 s (7 steps) to 34 s (spin-polarised, 6 steps) on 16 vCPUs (Intel Xeon), summing to 2.5 min.", "r²SCAN single point with band energies, 2 runs (18 atoms, 192 k-points, spin-polarised): 26 s (bands at 66 k-points) and 28 s (bands at 23 k-points) on 16 vCPUs (Intel Xeon).", "r²SCAN single point with band energies (18 atoms, 64 k-points, bands at 12 k-points, spin-polarised): 12 s on 4 vCPUs (AMD EPYC).", "r²SCAN+SOC single point with band energies, 2 runs (18 atoms, 64 k-points): 12 s (bands at 12 k-points) and 41 s (with a search for the band edges over many further k-points) on 16 vCPUs.", "Together these used 2.3 vCPU-hours."]}}